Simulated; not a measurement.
{"formula": "Na2Mg(SO4)2·4H2O", "space_group": "P2_1/c", "property": "elastic stiffness", "method": {"name": "r²SCAN, from the stresses under strains of about 1% with the atoms relaxed, at 0 K", "program": "dft", "known_error": "In our tests of r²SCAN on semiconductors and insulators without moments, the bulk modulus was typically 6% from the measured one (167 crystals), and the shear modulus 4%, mostly too high (57)."}, "notes": ["The constants are the independent ones, in Voigt's notation, with x along a and y in the plane of a and b.", "The first three moduli are a polycrystal's, as Hill's means of Reuss's and Voigt's bounds, and they give the sound speeds and the Debye temperature. The hydrostatic bulk modulus is a single crystal's, in the limit of zero pressure. The minimum conductivity is Cahill's estimate of what vibrations alone would carry in the same solid fully disordered, at high temperature, and isn't the crystal's.", "An elastically stable crystal can still have unstable vibrations.", "The remaining notes are on the crystal's structure and ground state.", "The gap in r²SCAN is typically 20 to 30% too narrow, by our tests."], "structure": {"cell": {"a": 5.451, "b": 8.244, "c": 11.077, "beta": 100.17}, "sites": [["Na", "4e", 0.1218, 0.0741, 0.364], ["Mg", "2a", 0, 0, 0], ["H", "4e", 0.2211, 0.6368, 0.3412], ["H", "4e", 0.2322, 0.0527, 0.8175], ["H", "4e", 0.2368, 0.723, 0.0127], ["H", "4e", 0.3294, 0.6997, 0.6381], ["S", "4e", 0.3777, 0.2101, 0.6364], ["O", "4e", 0.1236, 0.5358, 0.3364], ["O", "4e", 0.1789, 0.7116, 0.5758], ["O", "4e", 0.2165, 0.0779, 0.5805], ["O", "4e", 0.3116, 0.1357, 0.0706], ["O", "4e", 0.3566, 0.2284, 0.7684], ["O", "4e", 0.356, 0.6734, 0.8687]], "relaxed_in": "r²SCAN", "starting_structure": "a measured one from the Crystallography Open Database"}, "values": {"bulk_modulus_GPa": 37.7, "shear_modulus_GPa": 22.7, "young_modulus_GPa": 56.8, "poisson_ratio": 0.25, "elastically_stable": true, "elastic_constants_GPa": {"C11": 59.9, "C12": 26.4, "C13": 27.5, "C22": 59.5, "C23": 18.6, "C33": 76.5, "C44": 23.4, "C55": 21.7, "C66": 30.7, "C15": -1.4, "C25": -2.2, "C35": 2.6, "C46": -3.3}, "density_g_per_cm3": 2.27, "hydrostatic_bulk_modulus_GPa": 37.5, "bulk_modulus_bounds_GPa": [37.5, 37.9], "shear_modulus_bounds_GPa": [22.1, 23.4], "universal_anisotropy_index": 0.31, "bulk_over_shear_modulus": 1.66, "young_moduli_along_x_y_z_GPa": [42.9, 47.0, 62.4], "linear_compressibilities_along_x_y_z_per_TPa": [8.62, 10.7, 7.34], "longitudinal_sound_speed_km_per_s": 5.48, "transverse_sound_speed_km_per_s": 3.17, "mean_sound_speed_km_per_s": 3.51, "debye_temperature_K": 489, "minimum_lattice_thermal_conductivity_W_per_m_K": 1.4}, "measured": ["The measured bulk modulus is 36 GPa, by x-ray diffraction under pressure, on a single crystal (assessed by Pardo et al., American Mineralogist, 2023).", "A bulk modulus that is fitted to volumes under pressure depends on how fast the fit lets it rise with pressure, and can be off by several per cent. At room temperature it also tends to lie below its value at 0 K.", "Measured: density 2.25 g/cm³ (bloedite).", "Measured: density 2.23 g/cm³ (blödite)."], "ground_state": {"method": "r²SCAN", "program": "dft", "energy_above_hull_meV_per_atom": 0, "magnetic_order": "none"}, "run_times": {"this_property": ["r²SCAN relaxation in a fixed cell for the elastic constants, 9 runs (50 atoms, 40 k-points): from 23 s (4 steps) to 49 s (7 steps) on 16 vCPUs (AMD EPYC), summing to 5.5 min."]}}